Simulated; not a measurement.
{"formula": "CrTiF5", "space_group": "C2/m", "property": "magnetic ground state among collinear orders", "method": {"name": "r²SCAN+U (U = 1 eV on Cr and 1.4 eV on Ti)", "program": "dft", "known_error": "On oxides and halides with a U in our tests, it told rightly whether a magnet has a net moment or is an antiferromagnet in 158 of 184, missed measured ordered moments by 0.3 μB on average, and gave an order to 10 of 11 that really have none. Its competing phases and elements may have used any of our builds. Put on one zero, their energies agreed within 0.13 meV per atom in nine of ten, but about one magnetic run in fifty ended in another state."}, "notes": ["The moments are spins alone, and a site's is that within a sphere whose radius is about 0.4 of its atom's shortest bond.", "In our tests on five chlorides and bromides, the gap in r²SCAN with a U was up to 1.5 eV too narrow. We have tested no fluoride, whose gap may be several eV too narrow.", "With a U, an order of the d orbitals can distort a crystal far more than it really does."], "caution": "Some of these results are doubtful; see the notes after them.", "values": {"magnetic_order": "antiferromagnetic", "kind_of_order_is_decided_in_this_method": true, "net_moment_μB_per_formula_unit": 0.0, "site_moments_μB": {"Cr": [3.08, -3.08], "Ti": [0.72, -0.72]}, "list_of_orders_from_another_structure_or_filling": [{"order": "the ground state's order (spins opposed in half of the Cr–Ti pairs at 3.77 Å, none at 3.88 Å and all of the Ti–Ti pairs at 3.89 Å)", "energy_meV_per_magnetic_atom": -7.1}, {"order": "spins opposed in half of the Cr–Ti pairs at 3.77 Å, half at 3.88 Å and all of the Ti–Ti pairs at 3.89 Å", "energy_meV_per_magnetic_atom": -5.5}, {"order": "spins opposed in half of the Cr–Ti pairs at 3.77 Å, all at 3.88 Å and all of the Ti–Ti pairs at 3.89 Å", "energy_meV_per_magnetic_atom": -4.4}, {"order": "parallel spins", "energy_meV_per_magnetic_atom": 0}, {"order": "Cr opposed to Ti (spins opposed in all of the Cr–Ti pairs at 3.77 Å, all at 3.88 Å and none of the Ti–Ti pairs at 3.89 Å)", "energy_meV_per_magnetic_atom": 7.7}]}, "measured": ["Measured on CrTiF5 (C2/c): saturation moment per atom 0.254 μB.", "Measured on CrTiF5 (C2/c): saturation moment per atom 0.254 μB (spontaneous, extrapolated to 0 K)."], "structure": {"cell": {"a": 7.239, "b": 7.772, "c": 3.964, "beta": 114.96}, "sites": [["Cr", "2a", 0, 0, 0], ["Ti", "2b", 0, 0.5, 0], ["F", "2d", 0, 0.5, 0.5], ["F", "4g", 0, 0.2527, 0], ["F", "4i", 0.1942, 0, 0.768]], "relaxed_in": "r²SCAN+U (U = 1 eV on Cr and 1.4 eV on Ti)", "starting_structure": "a calculated one from the Alexandria database"}, "ground_state": {"method": "r²SCAN+U", "program": "dft", "energy_above_hull_meV_per_atom": 17}, "notes_on_the_results": {"notes": ["By their coarse meshes of k-points, the list's energies can be several meV off.", "The runs in the list of orders had another structure, spin state or filling of the orbitals than the ground state, so their energies don't measure the coupling of its spins.", "The crystal's relaxation began in space group Immm with 7 atoms in the primitive cell, and didn't keep that symmetry.", "The lowest calculated mixture of competing phases rests on the fitted energy of Cr, with which that metal's compounds are usually off by 0.1 eV for each of its atoms, and seldom by over 0.3. Alloys and other metal-rich compounds of Cr are left out in r²SCAN+U, and one of them might lower the mixture.", "Spins are parallel out to 3.89 Å, and opposed in all of the Cr–Cr pairs at 3.96 Å and in all of the Ti–Ti pairs at 3.96 Å. The spins form alternating (001) layers, 3.6 Å apart. The pairs that F bridges at over 140° are Cr–F–Ti at 3.89 Å (180°), all parallel; and Ti–F–Ti at 3.96 Å (180°), all opposed.", "This is the lowest state found from eight collinear starts. The list's distances and energies, per Cr or Ti atom, are from rougher runs with fewer k-points, on the structure to which parallel spins first relaxed. With the two compared states relaxed and with the full k-points, this state lies 4.9 meV per Cr or Ti atom below parallel spins. The list leaves out further states, from +3.0 up.", "Parallel spins gain 146 meV per Cr or Ti atom by a distortion that changes the crystal's symmetry, to which an opposed order led, and the comparison allows for that.", "The electrons with a U may settle in several states, and this is the lowest that a search found in this cell. The orbitals with a U have less symmetry than the starting structure, and the atoms were free to follow. A run that starts from free atoms' orbitals, with high parallel spins, ends instead in a metal. That lies 40 meV per atom above the lowest state that a search of the orbitals finds, with both on a starting guess that a learned potential had relaxed and DFT hadn't."]}}